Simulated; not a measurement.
{"material": "amorphous SiO₂/largely crystalline HfO₂ with an oxide layer of Dy, at 3.6×10¹⁴ cations/cm²", "family": "thinner and thicker dipole layers between amorphous silica and largely crystalline hafnia", "design": {"dopant": "Dy", "codopant": null, "share": 50, "cations": 4}, "added_cations_1e14_per_cm2": {"Dy": 3.63}, "method": "Learned potentials made this structure. NEP89 quenched the two films, and PET-MAD relaxed them, and then, with every mass set to 25 u, melted the middle of the stack at 5000 K, held it at 3200 K for 4.5 ps, cooled it to 1400 K in 9 ps and then to 100 K, and relaxed it. r²SCAN in our DFT code at 500 eV (PAW, Γ point, dipole correction) then relaxed it for up to 12 steps, towards 0.12 eV/Å. Atoms tagged 0 stayed where the potentials put them, and those tagged 2 moved as one body. The undoped stacks' and crystalline oxides' values were calculated beforehand in our DFT code, with the same PAW files. A threshold shift is the vacuum step of a blank, which is the same stack with a layer of HfO₂, less this stack's. The learned potential is poor for open 4f shells, so it melted Y in place of Dy, and only the DFT relaxation tells the two apart. There Dy is trivalent, with its 4f electrons held in the core, so their levels are left out of the gap. The blank's layer has as many cations as this one. What HSE06 adds to the blank is taken from a blank with eight. No cell was tested for whether bonds still join the silica to the hafnia.", "check_against_measurements": "At this dose the method failed its check. With La, Al and Y, mean shifts from the blank were 0.165 V off, where predicting no shift gives 0.166, though the three came out in the measured order. From the stack with no layer, which wasn't the check's zero, they were 0.05 V off. The measured values were interpolated or scaled from other doses, and the other elements and quantities are unchecked at this one. Measured with Dy alone, in other stacks: about −0.25 V from a 1 nm cap, of which an unknown share reached the interface (Van Elshocht et al., Journal of Vacuum Science and Technology B 27, 209, 2009).", "limits": "There is no silicon channel, gate metal or fixed charge, and the layer was put at the interface by hand. The potentials have no explicit long-range electrostatics. PET-MAD's energies favour large dipoles more than r²SCAN's do, so it probably exaggerates differences between layers. The slab's free faces can set its gap. The melt's height is fixed by an assumed volume for each oxide, which the added thickness mostly repeats.", "note": "This is one small glass. Its step scatters from glass to glass by 0.6 to 1.2 V, depending on the layer, so only the mean of many is a prediction. A state's shares are as our DFT code divides it among the atoms, and another division would give other shares.", "caution": "Some of these results are doubtful; see the notes after them.", "zero_of_the_shifts": "The blank only adds HfO₂ to HfO₂, which should shift nothing, yet its vacuum step lies 0.21 ± 0.05 V from that of the stack with no layer, for an unknown cause. So the zero of these shifts is unsure by about that much, and those from the blank were mostly more negative than the measured ones. This layer's mean shift is negative from the blank and positive from the stack with no layer, so the calculation doesn't show which way it moves a threshold.", "threshold_shift_of_all_cells_V": {"mean": -0.096, "standard_error": 0.072, "cells": 127, "mean_from_the_stack_with_no_layer": 0.116}, "r2SCAN": {"vacuum_step_hafnia_less_silica_eV": -1.489, "slab_gap_eV": 4.182, "highest_filled_state_shares": {"O": 0.95, "Si": 0.01, "Hf": 0.04, "Dy": 0.01}, "lowest_empty_state_shares": {"O": 0.39, "Si": 0.0, "Hf": 0.61, "Dy": 0.0}, "threshold_shift_V": -0.828, "largest_force_left_eV_per_angstrom": 0.104, "dopants": {"Dy": {"effective_coordination_number": 5.42, "oxygen_bond_angstrom": 2.261, "share_of_its_oxygens_on_Si": 0.35, "share_of_its_oxygens_on_Hf": 0.75}}, "Si_O_Si_bridges": 44, "oxygens_on_one_Si": 8, "O_O_bonds": 0}, "structure_from_the_learned_potentials": {"cell_angstrom": [10.5, 10.5, 28.0], "elements": "O O Si O Si O O O O O Si Si O O O O O O O Si O O Si O O O O O Si O O O O Si O Si O Si O O Si O O O Si O O O Si O Si Si Si Si Si O O O O O O O O O Si Si Si Si O Si O Si Hf O O O Hf Hf O O O O O O Hf Hf O O O O O O O O O O O O O O O Hf Hf O O Hf Hf O O Hf Hf O O O Hf O O Hf Hf Hf O Hf O O O O O Hf O O Hf Hf O Hf O O O O Hf Hf O O Hf Hf Dy O Dy Dy O Dy O O O O", "tags": "0001001101111000001110110011010100000101011001001011111111001111100000001122122121212221211112212222221121111222212211221121211222112111121211121111111111", "positions_angstrom": [[3.497, 2.172, 6.363], [4.709, 10.22, 8.69], [0.591, 2.062, 8.725], [7.413, 2.576, 9.4], [2.102, 1.363, 6.373], [1.678, 7.81, 5.265], [0.766, 2.119, 10.323], [2.847, 3.583, 11.098], [9.574, 1.588, 8.381], [8.478, 0.707, 10.762], [6.81, 3.999, 9.861], [9.11, 5.395, 11.646], [5.485, 3.806, 10.806], [1.025, 2.388, 5.708], [9.637, 4.157, 6.456], [4.038, 8.484, 5.917], [7.383, 0.137, 8.332], [5.687, 0.768, 6.523], [4.592, 8.385, 10.762], [4.123, 4.547, 11.317], [9.767, 4.505, 12.761], [10.448, 8.305, 8.998], [4.577, 0.97, 9.702], [10.051, 6.076, 10.464], [1.365, 6.654, 7.646], [8.922, 6.267, 8.077], [8.159, 7.878, 10.032], [2.273, 7.786, 9.932], [2.509, 8.99, 6.023], [9.176, 9.26, 12.22], [2.26, 10.498, 5.498], [3.11, 1.134, 10.299], [4.19, 7.248, 8.294], [8.236, 1.189, 9.2], [9.948, 6.637, 5.73], [6.011, 10.142, 7.664], [7.526, 5.428, 6.036], [3.822, 7.323, 9.863], [5.747, 3.474, 6.438], [4.664, 9.399, 13.292], [4.978, 2.168, 6.978], [6.708, 10.292, 16.75], [7.863, 4.761, 10.824], [4.911, 2.234, 8.621], [9.001, 5.64, 6.585], [2.371, 10.397, 16.756], [5.216, 6.1, 6.398], [1.629, 1.094, 7.922], [0.915, 0.939, 13.697], [0.963, 3.523, 8.085], [5.253, 9.424, 11.79], [9.424, 7.093, 9.348], [3.428, 5.034, 14.331], [2.168, 2.134, 11.142], [8.105, 8.158, 11.61], [3.982, 5.833, 10.38], [6.7, 8.715, 12.081], [1.961, 1.596, 12.633], [6.573, 4.87, 8.491], [2.074, 9.091, 7.576], [7.418, 0.442, 13.393], [5.412, 0.391, 11.026], [9.919, 1.128, 13.044], [3.254, 7.987, 17.168], [8.665, 0.372, 12.358], [6.244, 4.941, 6.884], [4.938, 7.596, 6.926], [1.471, 7.997, 8.571], [6.199, 8.6, 7.198], [1.042, 6.544, 6.047], [1.518, 5.007, 5.763], [0.704, 3.779, 6.483], [7.758, 7.126, 16.223], [8.186, 2.923, 18.797], [6.417, 6.618, 20.919], [9.917, 4.095, 20.73], [6.392, 9.343, 18.535], [8.166, 5.502, 21.212], [8.162, 9.382, 22.665], [1.008, 8.12, 18.495], [6.416, 4.093, 20.728], [8.237, 5.398, 19.077], [2.916, 6.617, 20.921], [2.951, 5.36, 17.175], [4.666, 5.503, 21.211], [1.165, 0.255, 21.197], [8.169, 6.943, 22.732], [6.546, 5.506, 16.854], [9.915, 1.374, 20.911], [1.84, 4.81, 14.423], [9.798, 2.841, 16.716], [8.218, 8.773, 14.993], [3.06, 2.43, 17.386], [4.664, 9.382, 22.669], [4.666, 6.942, 22.735], [1.206, 5.347, 19.115], [6.413, 9.346, 20.716], [4.664, 4.129, 22.681], [9.916, 6.62, 20.91], [4.664, 1.687, 22.726], [9.916, 9.349, 20.714], [6.417, 8.092, 22.302], [6.643, 4.259, 18.551], [1.0, 2.835, 18.664], [2.916, 9.343, 20.715], [4.552, 2.212, 16.126], [9.883, 4.105, 18.514], [8.134, 10.495, 19.091], [3.832, 6.49, 14.971], [1.165, 5.503, 21.21], [9.916, 8.09, 22.297], [1.167, 4.129, 22.682], [1.165, 1.686, 22.728], [10.402, 5.337, 16.957], [2.916, 8.092, 22.302], [2.915, 1.37, 20.91], [8.417, 8.134, 17.847], [1.024, 1.458, 17.109], [9.916, 2.836, 22.31], [6.416, 2.835, 22.308], [4.724, 0.464, 15.245], [9.866, 9.334, 18.586], [8.164, 4.128, 22.684], [9.954, 0.142, 17.081], [2.914, 4.093, 20.726], [4.696, 4.891, 18.973], [5.595, 7.615, 18.323], [4.664, 0.254, 21.196], [1.161, 6.942, 22.732], [6.415, 1.37, 20.913], [6.354, 9.744, 14.755], [2.739, 4.021, 18.659], [8.165, 1.687, 22.73], [2.776, 9.461, 18.494], [1.163, 0.14, 19.056], [6.132, 2.699, 17.201], [1.134, 7.67, 15.499], [1.164, 9.381, 22.668], [1.384, 6.645, 17.182], [8.166, 0.256, 21.196], [4.623, 10.306, 18.969], [5.895, 7.891, 15.643], [4.716, 6.506, 16.874], [2.916, 2.836, 22.306], [8.114, 1.446, 17.278], [1.209, 9.857, 13.932], [10.349, 4.287, 14.886], [2.969, 8.994, 15.053], [9.052, 6.254, 15.043], [10.008, 8.056, 14.11], [1.032, 1.828, 15.053], [4.098, 5.035, 12.835], [8.582, 6.82, 12.403], [4.253, 3.808, 15.065]]}, "structure_after_r2SCAN": {"cell_angstrom": [10.5, 10.5, 28.0], "elements": "O O Si O Si O O O O O Si Si O O O O O O O Si O O Si O O O O O Si O O O O Si O Si O Si O O Si O O O Si O O O Si O Si Si Si Si Si O O O O O O O O O Si Si Si Si O Si O Si Hf O O O Hf Hf O O O O O O Hf Hf O O O O O O O O O O O O O O O Hf Hf O O Hf Hf O O Hf Hf O O O Hf O O Hf Hf Hf O Hf O O O O O Hf O O Hf Hf O Hf O O O O Hf Hf O O Hf Hf Dy O Dy Dy O Dy O O O O", "tags": "0001001101111000001110110011010100000101011001001011111111001111100000001122122121212221211112212222221121111222212211221121211222112111121211121111111111", "positions_angstrom": [[3.497, 2.172, 6.363], [4.709, 10.22, 8.69], [0.591, 2.062, 8.725], [7.425, 2.578, 9.39], [2.102, 1.363, 6.373], [1.678, 7.81, 5.265], [0.796, 2.136, 10.316], [2.887, 3.656, 10.976], [9.574, 1.588, 8.381], [8.552, 0.723, 10.723], [6.847, 4.005, 9.853], [9.136, 5.434, 11.629], [5.523, 3.796, 10.777], [1.025, 2.388, 5.708], [9.637, 4.157, 6.456], [4.038, 8.484, 5.917], [7.383, 0.137, 8.332], [5.687, 0.768, 6.523], [4.627, 8.422, 10.764], [4.181, 4.577, 11.252], [9.837, 4.564, 12.73], [10.448, 8.305, 8.998], [4.601, 0.982, 9.685], [10.069, 6.103, 10.441], [1.365, 6.654, 7.646], [8.922, 6.267, 8.077], [8.154, 7.9, 10.006], [2.29, 7.794, 9.931], [2.509, 8.99, 6.023], [9.285, 9.301, 12.133], [2.26, 10.498, 5.498], [3.14, 1.143, 10.28], [4.19, 7.248, 8.294], [8.236, 1.189, 9.2], [9.948, 6.637, 5.73], [6.011, 10.142, 7.664], [7.526, 5.428, 6.036], [3.849, 7.362, 9.861], [5.747, 3.474, 6.438], [4.758, 9.501, 13.253], [4.978, 2.168, 6.978], [7.006, 10.504, 16.597], [7.896, 4.771, 10.817], [4.911, 2.234, 8.621], [9.001, 5.64, 6.585], [2.665, 10.622, 16.588], [5.216, 6.1, 6.398], [1.629, 1.094, 7.922], [1.065, 1.061, 13.62], [0.963, 3.523, 8.085], [5.32, 9.482, 11.751], [9.417, 7.106, 9.334], [3.644, 5.199, 14.272], [2.228, 2.204, 11.072], [8.165, 8.211, 11.58], [4.069, 5.878, 10.347], [6.783, 8.818, 12.061], [2.114, 1.727, 12.584], [6.573, 4.87, 8.491], [2.074, 9.091, 7.576], [7.58, 0.567, 13.309], [5.482, 0.438, 10.981], [10.075, 1.192, 12.951], [3.54, 8.194, 17.025], [8.821, 0.425, 12.293], [6.244, 4.941, 6.884], [4.938, 7.596, 6.926], [1.471, 7.997, 8.571], [6.199, 8.6, 7.198], [1.042, 6.544, 6.047], [1.518, 5.007, 5.763], [0.704, 3.779, 6.483], [8.058, 7.324, 16.121], [8.485, 3.164, 18.657], [6.732, 6.915, 20.74], [10.232, 4.392, 20.55], [6.696, 9.59, 18.383], [8.482, 5.799, 21.032], [8.477, 9.679, 22.485], [1.305, 8.393, 18.331], [6.732, 4.39, 20.548], [8.529, 5.66, 18.891], [3.231, 6.914, 20.741], [3.224, 5.569, 17.006], [4.981, 5.8, 21.032], [1.48, 0.552, 21.017], [8.485, 7.24, 22.552], [6.83, 5.709, 16.696], [10.231, 1.671, 20.732], [2.055, 4.998, 14.379], [10.084, 3.087, 16.6], [8.505, 8.936, 14.885], [3.388, 2.621, 17.298], [4.979, 9.68, 22.489], [4.981, 7.239, 22.555], [1.526, 5.616, 18.951], [6.728, 9.643, 20.536], [4.98, 4.426, 22.501], [10.232, 6.917, 20.73], [4.979, 1.984, 22.546], [10.232, 9.646, 20.534], [6.732, 8.389, 22.122], [6.943, 4.492, 18.386], [1.302, 3.106, 18.509], [3.231, 9.64, 20.535], [4.855, 2.388, 16.02], [10.174, 4.352, 18.363], [8.441, 10.774, 18.914], [4.086, 6.676, 14.826], [1.48, 5.8, 21.03], [10.232, 8.387, 22.117], [1.482, 4.426, 22.502], [1.481, 1.983, 22.548], [10.657, 5.601, 16.834], [3.231, 8.389, 22.122], [3.23, 1.666, 20.73], [8.719, 8.382, 17.721], [1.325, 1.685, 16.994], [10.231, 3.133, 22.13], [6.731, 3.132, 22.128], [5.005, 0.655, 15.12], [10.161, 9.587, 18.424], [8.48, 4.426, 22.504], [10.254, 0.379, 16.928], [3.229, 4.39, 20.546], [4.999, 5.166, 18.787], [5.904, 7.865, 18.148], [4.979, 0.55, 21.016], [1.476, 7.238, 22.552], [6.731, 1.667, 20.734], [6.573, 9.89, 14.66], [3.048, 4.26, 18.496], [8.481, 1.984, 22.55], [3.083, 9.705, 18.319], [1.483, 0.417, 18.879], [6.441, 2.919, 17.049], [1.378, 7.85, 15.367], [1.48, 9.678, 22.488], [1.671, 6.87, 17.059], [8.481, 0.553, 21.016], [4.931, 10.57, 18.787], [6.183, 8.044, 15.5], [5.004, 6.709, 16.721], [3.231, 3.132, 22.126], [8.411, 1.686, 17.119], [1.376, 9.988, 13.835], [10.565, 4.473, 14.808], [3.174, 9.175, 14.921], [9.309, 6.425, 14.922], [10.254, 8.172, 13.96], [1.204, 1.978, 14.945], [4.219, 5.07, 12.758], [8.601, 6.863, 12.364], [4.5, 4.011, 15.026]]}, "notes_on_the_results": {"known_limit": "Where our DFT code holds a lanthanide's 4f shell in the core, it uses pslibrary's PAW files with an added f projector. That projector was set by agreement with VASP, so a repeat in VASP isn't wholly independent. "}, "run_times": ["melt and quench of 2 cells with the learned potential PET-MAD, 64 runs (154 atoms): 2,453 to 8,651 s each on 4 vCPUs (AMD EPYC, Intel Xeon).", "r²SCAN relaxation in our DFT code, 128 runs (154 atoms): 119 to 1,497 s each on 16 vCPUs (AMD EPYC, Intel Xeon).", "HSE06 single point in our DFT code, 4 runs (154 atoms): 420 to 805 s each on 16 vCPUs (AMD EPYC, Intel Xeon)."]}